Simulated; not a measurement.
{"series": "on amorphous SiO₂ with 4.1 OH per nm²: first HfL₄ binds at O–H and loses L as HL; and in this step the grafted group loses L as HL to another O–H", "what_changes": "the ligand L", "about": "These values are gathered from the members' own records, and the series may have further members that aren't given here. A pair of members is compared in the methods that have both. The methods disagree on it if two put it in opposite orders, each by more than any stated margin, and it's otherwise too close to tell if one is within that margin. Signs are counted likewise. A percentage is null where the mean size is within the margin. Agreement between methods doesn't show that they're right.", "quantities": [{"quantity": "the barrier from the lowest earlier minimum on the surface to the saddle, in eV", "methods_and_checks": ["Plane-wave PAW DFT on slabs in the DFT code, with no zero-point terms. A learned potential proposed the structures, r²SCAN+rVV10 converged them, and any other method is a single point on those. This sort of step missed our check against measurements. Against 4 measured apparent activation energies, of silanes with silica's OH and of water with Al–CH₃, with zero-point terms added, r²SCAN+rVV10 was off by 0.27 eV on average (31% of their mean size), and too low in 2. On the same structures the error was 0.26 eV (30%) in HSE06-D3(BJ), 0.28 eV (33%) in rev-vdW-DF2, 0.48 eV (56%) in RPBE. Of 5 differences over 0.3 eV between those cases, r²SCAN+rVV10 had the right sign in 3, and was off by 0.45 eV (55%) on average. One reference was measured in supercritical CO₂, and one is our slope through two measured rates. No barrier of a metal precursor, or on a nitride, was checked. As a rough test of energies, one molecule's ligand exchanges in r²SCAN+rVV10 released this share of a whole cycle's measured heat, which includes the film's condensation: 72% for Al₂O₃. RPBE has no dispersion term, so can put a state that dispersion binds, as it does a large adsorbed molecule, far too high. The methods' agreement is therefore also counted without it."], "members": [{"member": "Br", "note": "Its first exchange was kept to paired silanols, and so may be at another site than that exchange's own record has. It lies at whichever site of one amorphous patch its own search chose, so a difference from another member can be that of their sites.", "r²SCAN+rVV10": 0.67, "HSE06-D3(BJ)": 0.67, "rev-vdW-DF2": 0.6, "RPBE": 0.81, "ωB97M-V": 0.74}, {"member": "Cl", "note": "Its own record lists a doubt. Its first exchange was kept to paired silanols, and so may be at another site than that exchange's own record has. Its path starts with a bond already parted, so its barrier may be only a later part's. It lies at whichever site of one amorphous patch its own search chose, so a difference from another member can be that of their sites.", "r²SCAN+rVV10": 0.6, "HSE06-D3(BJ)": 0.53, "rev-vdW-DF2": 0.47, "RPBE": 0.24, "ωB97M-V": 0.57}, {"member": "I", "note": "Its first exchange was kept to paired silanols, and so may be at another site than that exchange's own record has. It lies at whichever site of one amorphous patch its own search chose, so a difference from another member can be that of their sites.", "r²SCAN+rVV10": 0.57, "HSE06-D3(BJ)": 0.6, "rev-vdW-DF2": 0.53, "RPBE": 0.88, "ωB97M-V": 0.65}, {"member": "NEtMe", "note": "Its own record lists a doubt. Its step draws two distant sites together, and its energies may be far lower at a closer pair. Its first exchange was kept to paired silanols, and so may be at another site than that exchange's own record has. It lies at whichever site of one amorphous patch its own search chose, so a difference from another member can be that of their sites.", "r²SCAN+rVV10": 0.16, "HSE06-D3(BJ)": 0.15, "rev-vdW-DF2": 0.1, "RPBE": 0.16, "ωB97M-V": 0.26}, {"member": "NEt₂", "note": "Its own record lists a doubt. Its step draws two distant sites together, and its energies may be far lower at a closer pair. Its first exchange was kept to paired silanols, and so may be at another site than that exchange's own record has. It lies at whichever site of one amorphous patch its own search chose, so a difference from another member can be that of their sites.", "r²SCAN+rVV10": 0.12, "HSE06-D3(BJ)": 0.21, "rev-vdW-DF2": 0.22, "RPBE": 0.65, "ωB97M-V": 0.16}, {"member": "OMe", "note": "Its first exchange was kept to paired silanols, and so may be at another site than that exchange's own record has. It lies at whichever site of one amorphous patch its own search chose, so a difference from another member can be that of their sites.", "r²SCAN+rVV10": 0.19, "HSE06-D3(BJ)": 0.2, "rev-vdW-DF2": 0.2, "RPBE": 0.34, "ωB97M-V": 0.23}], "agreement": {"margin": 0.03, "all methods but RPBE": {"on_each_member's_sign": {"agree": 6, "disagree": 0}, "on_each_pair's_order": {"agree": 11, "disagree": 1, "too_close_to_tell": 3}}, "all methods": {"on_each_member's_sign": {"agree": 6, "disagree": 0}, "on_each_pair's_order": {"agree": 8, "disagree": 5, "too_close_to_tell": 2}}, "HSE06-D3(BJ) against r²SCAN+rVV10": {"on_each_member's_sign": {"agree": 6, "disagree": 0}, "on_each_pair's_order": {"agree": 11, "disagree": 1, "too_close_to_tell": 3}, "mean_difference": 0.00833, "mean_absolute_difference_as_percent_of_the_mean_size": 9.1, "mean_absolute_difference_in_changes_between_members_as_percent_of_their_mean_size": 20.9}, "rev-vdW-DF2 against r²SCAN+rVV10": {"on_each_member's_sign": {"agree": 6, "disagree": 0}, "on_each_pair's_order": {"agree": 11, "disagree": 1, "too_close_to_tell": 3}, "mean_difference": -0.0317, "mean_absolute_difference_as_percent_of_the_mean_size": 17.7, "mean_absolute_difference_in_changes_between_members_as_percent_of_their_mean_size": 31.7}, "ωB97M-V against r²SCAN+rVV10": {"on_each_member's_sign": {"agree": 6, "disagree": 0}, "on_each_pair's_order": {"agree": 13, "disagree": 0, "too_close_to_tell": 2}, "mean_difference": 0.05, "mean_absolute_difference_as_percent_of_the_mean_size": 15.6, "mean_absolute_difference_in_changes_between_members_as_percent_of_their_mean_size": 18.0}, "RPBE against r²SCAN+rVV10": {"on_each_member's_sign": {"agree": 6, "disagree": 0}, "on_each_pair's_order": {"agree": 8, "disagree": 5, "too_close_to_tell": 2}, "mean_difference": 0.128, "mean_absolute_difference_as_percent_of_the_mean_size": 64.5, "mean_absolute_difference_in_changes_between_members_as_percent_of_their_mean_size": 121.1}}}, {"quantity": "the largest rise on the whole way from the reactants to the products, any desorption included, in eV", "methods_and_checks": ["Plane-wave PAW DFT on slabs in the DFT code, with no zero-point terms. A learned potential proposed the structures, r²SCAN+rVV10 converged them, and any other method is a single point on those. This sort of step missed our check against measurements. Against 4 measured apparent activation energies, of silanes with silica's OH and of water with Al–CH₃, with zero-point terms added, r²SCAN+rVV10 was off by 0.27 eV on average (31% of their mean size), and too low in 2. On the same structures the error was 0.26 eV (30%) in HSE06-D3(BJ), 0.28 eV (33%) in rev-vdW-DF2, 0.48 eV (56%) in RPBE. Of 5 differences over 0.3 eV between those cases, r²SCAN+rVV10 had the right sign in 3, and was off by 0.45 eV (55%) on average. One reference was measured in supercritical CO₂, and one is our slope through two measured rates. No barrier of a metal precursor, or on a nitride, was checked. As a rough test of energies, one molecule's ligand exchanges in r²SCAN+rVV10 released this share of a whole cycle's measured heat, which includes the film's condensation: 72% for Al₂O₃. RPBE has no dispersion term, so can put a state that dispersion binds, as it does a large adsorbed molecule, far too high. The methods' agreement is therefore also counted without it."], "members": [{"member": "Br", "note": "Its first exchange was kept to paired silanols, and so may be at another site than that exchange's own record has. It lies at whichever site of one amorphous patch its own search chose, so a difference from another member can be that of their sites.", "r²SCAN+rVV10": 0.9, "HSE06-D3(BJ)": 0.88, "rev-vdW-DF2": 0.74, "RPBE": 0.81, "ωB97M-V": 0.84}, {"member": "Cl", "note": "Its own record lists a doubt. Its first exchange was kept to paired silanols, and so may be at another site than that exchange's own record has. Its path starts with a bond already parted, so its barrier may be only a later part's. It lies at whichever site of one amorphous patch its own search chose, so a difference from another member can be that of their sites.", "r²SCAN+rVV10": 0.89, "HSE06-D3(BJ)": 0.78, "rev-vdW-DF2": 0.68, "RPBE": 0.5, "ωB97M-V": 0.84}, {"member": "I", "note": "Its first exchange was kept to paired silanols, and so may be at another site than that exchange's own record has. It lies at whichever site of one amorphous patch its own search chose, so a difference from another member can be that of their sites.", "r²SCAN+rVV10": 0.67, "HSE06-D3(BJ)": 0.77, "rev-vdW-DF2": 0.57, "RPBE": 0.88, "ωB97M-V": 0.65}, {"member": "NEtMe", "note": "Its own record lists a doubt. Its step draws two distant sites together, and its energies may be far lower at a closer pair. Its first exchange was kept to paired silanols, and so may be at another site than that exchange's own record has. It lies at whichever site of one amorphous patch its own search chose, so a difference from another member can be that of their sites.", "r²SCAN+rVV10": 0.62, "HSE06-D3(BJ)": 0.53, "rev-vdW-DF2": 0.53, "RPBE": 0.16, "ωB97M-V": 0.69}, {"member": "NEt₂", "note": "Its own record lists a doubt. Its step draws two distant sites together, and its energies may be far lower at a closer pair. Its first exchange was kept to paired silanols, and so may be at another site than that exchange's own record has. It lies at whichever site of one amorphous patch its own search chose, so a difference from another member can be that of their sites.", "r²SCAN+rVV10": 0.59, "HSE06-D3(BJ)": 0.55, "rev-vdW-DF2": 0.49, "RPBE": 0.65, "ωB97M-V": 0.69}, {"member": "OMe", "note": "Its first exchange was kept to paired silanols, and so may be at another site than that exchange's own record has. It lies at whichever site of one amorphous patch its own search chose, so a difference from another member can be that of their sites.", "r²SCAN+rVV10": 0.74, "HSE06-D3(BJ)": 0.61, "rev-vdW-DF2": 0.62, "RPBE": 0.34, "ωB97M-V": 0.73}], "agreement": {"margin": 0.03, "all methods but RPBE": {"on_each_member's_sign": {"agree": 6, "disagree": 0}, "on_each_pair's_order": {"agree": 9, "disagree": 3, "too_close_to_tell": 3}}, "all methods": {"on_each_member's_sign": {"agree": 6, "disagree": 0}, "on_each_pair's_order": {"agree": 6, "disagree": 8, "too_close_to_tell": 1}}, "HSE06-D3(BJ) against r²SCAN+rVV10": {"on_each_member's_sign": {"agree": 6, "disagree": 0}, "on_each_pair's_order": {"agree": 11, "disagree": 1, "too_close_to_tell": 3}, "mean_difference": -0.0483, "mean_absolute_difference_as_percent_of_the_mean_size": 11.1, "mean_absolute_difference_in_changes_between_members_as_percent_of_their_mean_size": 60.5}, "rev-vdW-DF2 against r²SCAN+rVV10": {"on_each_member's_sign": {"agree": 6, "disagree": 0}, "on_each_pair's_order": {"agree": 13, "disagree": 0, "too_close_to_tell": 2}, "mean_difference": -0.13, "mean_absolute_difference_as_percent_of_the_mean_size": 17.7, "mean_absolute_difference_in_changes_between_members_as_percent_of_their_mean_size": 32.9}, "ωB97M-V against r²SCAN+rVV10": {"on_each_member's_sign": {"agree": 6, "disagree": 0}, "on_each_pair's_order": {"agree": 11, "disagree": 2, "too_close_to_tell": 2}, "mean_difference": 0.005, "mean_absolute_difference_as_percent_of_the_mean_size": 7.0, "mean_absolute_difference_in_changes_between_members_as_percent_of_their_mean_size": 48.1}, "RPBE against r²SCAN+rVV10": {"on_each_member's_sign": {"agree": 6, "disagree": 0}, "on_each_pair's_order": {"agree": 8, "disagree": 5, "too_close_to_tell": 2}, "mean_difference": -0.178, "mean_absolute_difference_as_percent_of_the_mean_size": 36.5, "mean_absolute_difference_in_changes_between_members_as_percent_of_their_mean_size": 207.0}}}, {"quantity": "the reaction energy, in eV", "methods_and_checks": ["Plane-wave PAW DFT on slabs in the DFT code, with no zero-point terms. A learned potential proposed the structures, r²SCAN+rVV10 converged them, and any other method is a single point on those. This sort of step missed our check against measurements. Against 4 measured apparent activation energies, of silanes with silica's OH and of water with Al–CH₃, with zero-point terms added, r²SCAN+rVV10 was off by 0.27 eV on average (31% of their mean size), and too low in 2. On the same structures the error was 0.26 eV (30%) in HSE06-D3(BJ), 0.28 eV (33%) in rev-vdW-DF2, 0.48 eV (56%) in RPBE. Of 5 differences over 0.3 eV between those cases, r²SCAN+rVV10 had the right sign in 3, and was off by 0.45 eV (55%) on average. One reference was measured in supercritical CO₂, and one is our slope through two measured rates. No barrier of a metal precursor, or on a nitride, was checked. As a rough test of energies, one molecule's ligand exchanges in r²SCAN+rVV10 released this share of a whole cycle's measured heat, which includes the film's condensation: 72% for Al₂O₃. RPBE has no dispersion term, so can put a state that dispersion binds, as it does a large adsorbed molecule, far too high. The methods' agreement is therefore also counted without it."], "members": [{"member": "Br", "note": "Its first exchange was kept to paired silanols, and so may be at another site than that exchange's own record has. It lies at whichever site of one amorphous patch its own search chose, so a difference from another member can be that of their sites.", "r²SCAN+rVV10": 0.82, "HSE06-D3(BJ)": 0.75, "rev-vdW-DF2": 0.6, "RPBE": 0.1, "ωB97M-V": 0.77}, {"member": "Cl", "note": "Its own record lists a doubt. Its first exchange was kept to paired silanols, and so may be at another site than that exchange's own record has. Its path starts with a bond already parted, so its barrier may be only a later part's. It lies at whichever site of one amorphous patch its own search chose, so a difference from another member can be that of their sites.", "r²SCAN+rVV10": 0.89, "HSE06-D3(BJ)": 0.78, "rev-vdW-DF2": 0.68, "RPBE": 0.14, "ωB97M-V": 0.84}, {"member": "I", "note": "Its first exchange was kept to paired silanols, and so may be at another site than that exchange's own record has. It lies at whichever site of one amorphous patch its own search chose, so a difference from another member can be that of their sites.", "r²SCAN+rVV10": 0.6, "HSE06-D3(BJ)": 0.64, "rev-vdW-DF2": 0.44, "RPBE": 0.07, "ωB97M-V": 0.57}, {"member": "NEtMe", "note": "Its own record lists a doubt. Its step draws two distant sites together, and its energies may be far lower at a closer pair. Its first exchange was kept to paired silanols, and so may be at another site than that exchange's own record has. It lies at whichever site of one amorphous patch its own search chose, so a difference from another member can be that of their sites.", "r²SCAN+rVV10": -0.06, "HSE06-D3(BJ)": -0.1, "rev-vdW-DF2": -0.12, "RPBE": -0.84, "ωB97M-V": -0.07}, {"member": "NEt₂", "note": "Its own record lists a doubt. Its step draws two distant sites together, and its energies may be far lower at a closer pair. Its first exchange was kept to paired silanols, and so may be at another site than that exchange's own record has. It lies at whichever site of one amorphous patch its own search chose, so a difference from another member can be that of their sites.", "r²SCAN+rVV10": -0.2, "HSE06-D3(BJ)": -0.17, "rev-vdW-DF2": -0.16, "RPBE": -0.99, "ωB97M-V": -0.21}, {"member": "OMe", "note": "Its first exchange was kept to paired silanols, and so may be at another site than that exchange's own record has. It lies at whichever site of one amorphous patch its own search chose, so a difference from another member can be that of their sites.", "r²SCAN+rVV10": 0.57, "HSE06-D3(BJ)": 0.48, "rev-vdW-DF2": 0.53, "RPBE": 0.29, "ωB97M-V": 0.51}], "agreement": {"margin": 0.03, "all methods but RPBE": {"on_each_member's_sign": {"agree": 6, "disagree": 0}, "on_each_pair's_order": {"agree": 13, "disagree": 1, "too_close_to_tell": 1}}, "all methods": {"on_each_member's_sign": {"agree": 6, "disagree": 0}, "on_each_pair's_order": {"agree": 10, "disagree": 3, "too_close_to_tell": 2}}, "HSE06-D3(BJ) against r²SCAN+rVV10": {"on_each_member's_sign": {"agree": 6, "disagree": 0}, "on_each_pair's_order": {"agree": 13, "disagree": 0, "too_close_to_tell": 2}, "mean_difference": -0.04, "mean_absolute_difference_as_percent_of_the_mean_size": 12.1, "mean_absolute_difference_in_changes_between_members_as_percent_of_their_mean_size": 14.0}, "rev-vdW-DF2 against r²SCAN+rVV10": {"on_each_member's_sign": {"agree": 6, "disagree": 0}, "on_each_pair's_order": {"agree": 14, "disagree": 0, "too_close_to_tell": 1}, "mean_difference": -0.108, "mean_absolute_difference_as_percent_of_the_mean_size": 23.2, "mean_absolute_difference_in_changes_between_members_as_percent_of_their_mean_size": 23.5}, "ωB97M-V against r²SCAN+rVV10": {"on_each_member's_sign": {"agree": 6, "disagree": 0}, "on_each_pair's_order": {"agree": 14, "disagree": 0, "too_close_to_tell": 1}, "mean_difference": -0.035, "mean_absolute_difference_as_percent_of_the_mean_size": 6.7, "mean_absolute_difference_in_changes_between_members_as_percent_of_their_mean_size": 4.8}, "RPBE against r²SCAN+rVV10": {"on_each_member's_sign": {"agree": 6, "disagree": 0}, "on_each_pair's_order": {"agree": 11, "disagree": 2, "too_close_to_tell": 2}, "mean_difference": -0.642, "mean_absolute_difference_as_percent_of_the_mean_size": 122.6, "mean_absolute_difference_in_changes_between_members_as_percent_of_their_mean_size": 41.0}}}]}